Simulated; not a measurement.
{"film": "Rh", "face": "Rh(111)", "precursor": "Rh(MeCp)(chd)", "co_reactants": ["O2", "H2"], "abbreviations": {"MeCpH": "1-methylcyclopentadiene, C6H8", "MeCp": "methylcyclopentadienyl, C6H7", "chd": "1,3-cyclohexadiene, C6H8", "C6H6": "benzene, C6H6"}, "about": "A calculated cycle of thermal atomic layer deposition (ALD), in growth on one face of the film itself, so it says nothing of nucleation on another material. Its values are calculated, and use a measurement only where they say so. The precursor and the process may never have been tried, and volatility wasn't calculated. * marks an adsorbed species, (g) a gas and (s) a solid. Formulas show which atoms are joined, and no multiple bonds.", "caveat": "In rev-vdW-DF2's tests of this slab with Cl, CO and an adatom, a finer k-mesh than the energies' moved an energy of adsorption by up to 0.01 eV (0.6%), a wider cell (where the site was the same) by 0.04 eV (2.1%), and more held layers by 0.06 eV (3.0%), where the percentages are of those energies' mean size. The clean slab has no moment in rev-vdW-DF2, but r²SCAN+rVV10 has a magnetic state that is 3 meV an atom lower, which isn't used.", "series": ["Thermal ALD on Rh(111) with O2 and then H2, in which the metal's precursor changes", "Thermal ALD on Rh(111) from Rh(MeCp)(chd), in which the co-reactant changes", "Thermal ALD from Rh(MeCp)(chd) and O2 and then H2, in which the film or its face changes"], "conditions": "Rh(MeCp)(chd) at 10 Pa for 2 s, then O2 at 100 Pa for 10 s, then H2 at 100 Pa for 10 s, each followed by 5 s in vacuum.", "method": {"slab": "The slab was cut from the crystal at rev-vdW-DF2's lattice (a = 3.811 Å), and is 6.6 Å thick, with its lowest 50% of atoms held.", "dft": "Plane-wave PAW DFT in our DFT code. Each adsorbed fragment and each step was calculated alone on a slab about 11 to 14 Å wide. Learned potentials proposed poses and paths, and rev-vdW-DF2 gave the structures and the adsorbates' harmonic vibrations. r²SCAN+rVV10, optB88-vdW and RPBE are single points on those. optB88-vdW is close kin to rev-vdW-DF2, so their agreement shows little. RPBE has no dispersion, and can leave a molecule unbound on those structures, which acts as a false barrier to its landing, so its kinetics means little for bulky precursors. r²SCAN+rVV10 would make this slab a magnet, so for states with a moment it ran without spin, and rev-vdW-DF2's change with spin was added. ", "network": "The steps were listed by rule: the loss of each ligand, the scissions of small fragments, chosen transfers of H and of ligands, and the ways to volatile products. A step outside that list may be faster. A metal complex or silane that any of our cycles doses is taken only in the pose in which it lands, even where a step makes it on the face. Some have a form that is lower by 0.2 to about 2 eV, so such a step can be far too slow. A larger ligand breaks down only by the one or two routes that a rough search with the learned potential PET-MAD found easiest, and takes H in one order. That choice matters: for one Ru precursor, adding other cycles' carbon fragments cut the growth 7 to 600 times, and the precursor's own deposition thousands of times.", "rates": "Harmonic transition-state theory, on the adsorbates' own modes less a saddle's lowest, with those under 50 cm⁻¹ raised to that, and ideal gases with their full entropy. There's no tunnelling, and equivalent paths count once. Diffusion and a molecule's landing in its adsorbed state are assumed to have no barrier. An atom joins or leaves a solid, with no barrier, as a bare adatom. On a flat face a lone one usually lies well above the solid, so the last ligand may leave more easily at a real step or island. A metal atom can also do so with one of the face's O, as at a kink, and in a further run with one halogen. Either can give etching, which may or may not be real. Where DFT's layers of a compound film's own elements, or of Al or Zn, gather into islands, atoms also pass straight between those and the solids, which can speed etching as well as growth, though a step's values are a lone adatom's. Other atoms first have to leave theirs.", "simulation": "Our own mean-field rate equations, with 15 sites a nm² and nothing fitted to measurements, ran from the clean face for up to 100 cycles. Residues can go on building up for thousands, so even a growth that isn't marked as still changing may later fall, or stop. By-products never return, one with a metal, Si or B but no C or H leaves no faster than its vapour pressure in that functional allows (where it isn't also a reactant, and the calculated solids and 100 Pa of O2 can make it up; RPBE's is often many powers of ten above the others', and can give false etching), and the face keeps its structure. In a cycle, residues stay on top and block the face, and a solid that their chemical potentials favour is only noted. The precursor was also run by itself, on the steps that all its cycles on this face share, and once more with its metal's carbides, nitrides, oxides and phosphides free to grow and one atomic layer of the film within reach. Any carbon of its own can also become graphite, with no barrier, in a third such run, and in no other. In those three its own O, and its N except on a nitride, are crowded as its other fragments are. No other solid has a surface of its own, so the model can miss the growth of an oxide that ends a real window. The cycles ended sooner only where they repeated exactly, or were very slow to integrate. Any others are marked as still changing if their deposit varied by over 5% plus 0.005 atoms a nm² in the last 30, unless they swing. A swing's mean can depend on the time steps. Bare foreign adatoms that are under 1e-20 a site name no solid, unless the face also holds islands of them, or bare carbon chains.", "crowding": "A fragment's binding weakens as in DFT's layers of it, or of one with the same two or more atoms other than H, and steeply beyond the densest, which a small cell can make too sharp for a large ligand. Any other, and NH3, is raised by the layer's spreading pressure times its van der Waals footprint, and if it's volatile by at most its binding. Any attraction in DFT's layers is left out, unless single atoms gather into islands. A gas with a calculated vapour pressure counts as volatile above 1e-4 Pa, a sharp switch that can itself start or stop the growth. Only this cycle's own layers lend their curves, so another cycle on this face may crowd the same fragment differently. A molecule that may lie on top of the layer takes almost no room, so one that evaporates slowly can pile up past a layer. A metal complex's saddle is raised as its reactants are, and any other by the mean of its two sides. There are no hydrogen bonds between unlike species, so NH3 and H2O are hindered too much. In 5678 of our rev-vdW-DF2 calculations of a fragment or a saddle in a layer of another, made after this rule was chosen, the mean rise was 0.52 eV, and 0.80 eV by this rule, whose mean error was 0.50 eV (77% of the rises' mean size). 40% of those layers were of O, CO, Cl or F, and 75% on pure metals. A full layer can jam, since a step's products need their whole size in it, which can give a false lack of growth. Growth can be very sensitive to those sizes: making one residue 7% smaller cut one cycle's a hundredfold, and giving fragments that differ only in H their own sizes, in place of one, moved some onsets by over 200 K, in several functionals alike. The model also assumes that H crowds only H, that bare metal atoms crowd only each other, that a co-reactant's own O, N, halogen, Si, B, Al or Zn species crowd only each other (but for O beside a halide or oxide precursor), and that all the rest crowd each other. In DFT's layers those groups do crowd each other. The assumption stands in for a real layer's defects and for reactions on top of it, so the groups' amounts can add up to more than a real face holds. One further run has a single group. Where a layer was calculated in two cells, and its lone fragment binds more strongly in the wider one than in the narrower, that gain is left out, as is any smaller repulsion."}, "checks_against_measurements": ["This model missed our pass mark against published processes (70% of each outcome right, and temperatures within 50 K, better than guessing their median and 75% in order). So did an earlier version, whose cases guided its changes. It ran at its own doses, on flat faces, and is fitted to no case, but wasn't built blind to any. Growth counted, self-limited or not, at any temperature that the paper tried, unless one foreign solid stayed favoured. The figures are rev-vdW-DF2's. Its new cases are too few for a pass. Of 6 processes that grew the metal, it grew it in 3, but all of those are just old cases with one more dose. In 6 that grew an oxide or a nitride, it grew no metal, but nothing else either. For 7 precursors, its temperatures of decomposition were a mean 219 K from the published ones (42% of the absolute temperature; +162 K with its sign), or 120 K (23%; +40 K) if their carbon can become graphite, against 85 K for guessing their median. Many of the published ones are only upper bounds, and one is disputed. On the old cases, which are no test of the changes, it grew the metal in 19 of the 24 that did (RPBE in 4, and rev-vdW-DF2 in 2 if every adsorbate crowds every other), and wrongly in 3 of the 11 that didn't. It was off by 78 K (16%; +58 K) in 18 lowest reported temperatures of growth, against 47 K for guessing, and by 267 K (50%; +255 K) in 8 of decomposition, or 126 K (24%; +37 K) with graphite, against 86 K. Temperatures outside 50 to 650 °C count as those ends, and without graphite 9 of the 15 precursors didn't decompose below 650 °C. Most of the processes that grew the metal burn the ligands of Ru, Rh or Ir, and none confirms the model's growth from a chloride, or of a silicide or an aluminide.", "Against the tabulated enthalpies of 26 whole reactions of 12 precursors (halides, carbonyls and RuO₄), for each molecule of precursor, the mean absolute error was 1.57 eV (47% of the mean size) in rev-vdW-DF2, 1.59 (47%) in r²SCAN+rVV10, 1.94 (57%) in optB88-vdW and 1.76 (52%) in RPBE. Every one was too far uphill in every method, so the methods' spread doesn't show this error. VASP repeated three of them in all but RPBE, and was a further 0.05 to 0.36 eV uphill (2% to 13% of the error). In rev-vdW-DF2, 93 differences between them of over 0.3 eV (5.1 on average) were 15% off, and 95% had the right sign. So rev-vdW-DF2 missed our pass mark (0.5 eV and 15%). For 3 that burn two precursors' ligands, the mean absolute error was 5.53 eV (8.9% of the mean size) in rev-vdW-DF2, 4.46 (7.1%) in r²SCAN+rVV10, 5.67 (9.1%) in optB88-vdW and 4.88 (7.8%) in RPBE. So rev-vdW-DF2 missed our pass mark (the same).", "Against 15 barriers of small molecules on Ru, Rh, Ir and NiAl, derived from measurements (three are those of functionals that match molecular beams, one of them RPBE), the mean absolute error was 0.41 eV (46% of the mean size) in rev-vdW-DF2, 0.50 (55%) in r²SCAN+rVV10, 0.35 (39%) in optB88-vdW and 0.16 (18%) in RPBE. On average rev-vdW-DF2 put the 7 from the gas 0.56 eV (77%) too low, the 5 splittings on the surface 0.29 eV (31%) too low and the 3 recombinations 0.28 eV (22%) too high. In rev-vdW-DF2, 29 differences between them of over 0.2 eV (0.87 on average) were 58% off, and 86% had the right sign. So rev-vdW-DF2 missed our pass mark (0.2 eV and 25%, with differences under 50% off and 85% right in sign). RPBE met it. Trends between faces are barely tested. No measured case had a halogen, a precursor or a large ligand, or was on Mo or a silicide.", "Against 9 binding energies of H, O and small molecules on Ru, Rh and Ir, derived from measurements, the mean absolute error was 0.33 eV (29% of the mean size) in rev-vdW-DF2, 0.49 (43%) in r²SCAN+rVV10, 0.33 (29%) in optB88-vdW and 0.29 (25%) in RPBE. In rev-vdW-DF2, all of them were too strong. RPBE's error is mostly that of NH₃ and two alkanes, which it binds too weakly or not at all. In rev-vdW-DF2, 7 differences between them of over 0.2 eV (0.61 on average) were 25% off, and 100% had the right sign. So rev-vdW-DF2 missed our pass mark (0.2 eV and 25%, with differences under 50% off and 85% right in sign). Trends between faces are barely tested. No measured case had a halogen, a precursor or a large ligand, or was on Mo or a compound."], "this_network": {"fragments": 111, "steps": {"with a saddle": 189, "with no saddle on their lowest proposed path": 1, "with an estimated top": 4, "left out for want of a value": 1}, "layers": 12, "left_out": ["CH2* + O* → CH* + OH*"]}, "how_steps_are_given": "Each functional's list is the reaction energy and the barrier (electronic, in eV), and log10 of the rate constant per second at 200, 300 and 400 °C. All are for the bare face, and count from reactants that lie apart, so crowding changes them. A rate is the constant times each reactant's coverage, and a landing's is for one site at its dose's pressure. The bonds and the prefactor are rev-vdW-DF2's, and the prefactor goes with the electronic barrier at 300 °C. The lists of fastest steps rank only scissions, chosen transfers and desorption, and not additions or most other reverse steps, which may be faster.", "cycle": {"simulation": "rev-vdW-DF2's at 250 °C", "outcome": "self-limited growth", "its last cycle's balance for each Rh atom, to two figures, without traces but with side reactions, which an endless supply of gas can make huge": "Rh(MeCp)(chd)(g) + 1.4 H2(g) + 9.8 O2(g) → Rh(s) + 0.88 C6H6(g) + 6.7 CO2(g) + 6.2 H2O(g)", "route": "One closed route along that cycle's net flows, for one unit of Rh. Others run beside it, so its net reaction needn't be the balance. On balance this route takes up no H2.", "net": {"reaction": "Rh(MeCp)(chd)(g) + 33/4 O2(g) → Rh(s) + C6H6(g) + 6 CO2(g) + 9/2 H2O(g)", "electronic energy, and free energy at 200, 300 and 400 °C with each gas at 1 bar, in eV": {"rev-vdW-DF2": [-34.84, -36.05, -36.34, -36.63], "r²SCAN+rVV10": [-34.45, -35.66, -35.95, -36.24], "optB88-vdW": [-34.94, -36.15, -36.44, -36.74], "RPBE": [-34.43, -35.64, -35.93, -36.23]}, "agreement": "The functionals agree on the sign at 300 °C, where they differ by up to 0.51 eV, or 1% of its mean size.", "by_other_methods": {"about": "Enthalpy at 298 K, partly from measurement. The gases and the solid's free atoms are in each method, in Gaussians, with rev-vdW-DF2's vibrations. The atoms condense by their elements' measured enthalpies of sublimation (CRC Handbook, 2000), and a compound forms from its elements in rev-vdW-DF2. It has no spin–orbit coupling, whose lowering of a heavy atom would put deposition further downhill. No rate or simulation uses it. Against the tabulated enthalpies of 12 reductions of gaseous halides and oxides by H₂, the mean absolute error was 0.46 eV (20% of the mean size) in ωB97M-V, 0.55 (23%) in ωB97M(2) and 0.35 (15%) in CCSD(T). So ωB97M-V missed our pass mark (0.5 eV and 15%). On the 26 reactions by which the slabs' methods were checked, the mean absolute error was 0.72 eV (21% of the mean size) in ωB97M-V, 0.85 (25%) in ωB97M(2) and 0.32 (9.4%) in CCSD(T). On the 3 that burn ligands, the mean absolute error was 1.68 eV (2.7% of the mean size) in ωB97M-V, 1.68 (2.7%) in ωB97M(2) and 0.32 (2.1%) in CCSD(T) (on the 1 that gave a value). No scored case had Rh or Ir.", "enthalpy_at_25_°C_eV": {"CCSD(T)": -36.78, "ωB97M-V": -36.63, "ωB97M(2)": -36.05}}}, "doses": [{"dose": "Rh(MeCp)(chd)", "sum": "Rh(MeCp)(chd)(g) → Rh(s) + C6H6(g) + CCHCHCHC* + 1/4 CCHCHC* + 11/4 H2(g)", "steps": [{"step": "Rh(MeCp)(chd)(g) → Rh(MeCp)(chd)*", "rev-vdW-DF2": [-1.35, 0.0, 3.7, 3.7, 3.6], "r²SCAN+rVV10": [-1.73, 0.0, 3.7, 3.7, 3.6], "optB88-vdW": [-1.36, 0.0, 3.7, 3.7, 3.6], "RPBE": [0.51, 0.51, -6.1, -5.1, -4.3]}, {"step": "Rh(MeCp)(chd)* → Rh(cyclo[C(CH2)CHCHCHCH])(chd)* + H*", "rev-vdW-DF2": [-2.24, 0.35, 10.3, 10.7, 11.1], "r²SCAN+rVV10": [-2.54, 0.31, 10.7, 11.1, 11.4], "optB88-vdW": [-2.16, 0.45, 9.2, 9.9, 10.3], "RPBE": [-1.04, 0.53, 8.4, 9.1, 9.7], "bonds_at_the_saddle": "C–H 1.43 Å", "log10_prefactor": 13.8}, {"step": "Rh(cyclo[C(CH2)CHCHCHCH])(chd)* → Rh(chd)* + cyclo[C(CH2)CHCHCHCH]*", "note": "Its lowest proposed path had no saddle. Any further barrier is the height of a pose on that path over the lowest one.", "rev-vdW-DF2": [-0.29, 0.21, 10.7, 11.1, 11.3], "r²SCAN+rVV10": [-0.23, 0.2, 10.8, 11.1, 11.4], "optB88-vdW": [-0.29, 0.21, 10.7, 11.1, 11.3], "RPBE": [-0.85, 0.18, 11.0, 11.3, 11.6], "log10_prefactor": 12.9}, {"step": "Rh(chd)* → Rh(cyclo[CH2CHCHCHCHCH])* + H*", "rev-vdW-DF2": [-0.45, 0.58, 6.8, 7.7, 8.3], "r²SCAN+rVV10": [-0.64, 0.51, 7.5, 8.3, 8.8], "optB88-vdW": [-0.33, 0.63, 6.2, 7.2, 7.9], "RPBE": [0.3, 1.04, 1.8, 3.5, 4.8], "bonds_at_the_saddle": "C–H 1.18 Å", "log10_prefactor": 12.7}, {"step": "Rh(cyclo[CH2CHCHCHCHCH])* → Rh* + cyclo[CH2CHCHCHCHCH]*", "note": "Its top is the highest of several saddles.", "rev-vdW-DF2": [-0.04, 0.8, 4.4, 5.8, 6.9], "r²SCAN+rVV10": [-0.05, 0.88, 3.5, 5.1, 6.2], "optB88-vdW": [-0.01, 0.79, 4.4, 5.9, 6.9], "RPBE": [0.1, 0.73, 5.1, 6.4, 7.3], "bonds_at_the_saddle": "Rh–C 2.10 Å", "log10_prefactor": 12.8}, {"step": "cyclo[CH2CHCHCHCHCH]* → C6H6* + H*", "rev-vdW-DF2": [-0.6, 0.34, 10.4, 10.8, 11.2], "r²SCAN+rVV10": [-0.66, 0.33, 10.4, 10.9, 11.2], "optB88-vdW": [-0.53, 0.43, 9.5, 10.1, 10.5], "RPBE": [-0.47, 0.44, 9.3, 10.0, 10.4], "bonds_at_the_saddle": "C–H 1.51 Å", "log10_prefactor": 13.8}, {"step": "cyclo[C(CH2)CHCHCHCH]* → cyclo[C(CH)CHCHCHCH]* + H*", "rev-vdW-DF2": [0.47, 0.96, 4.2, 5.7, 6.8], "r²SCAN+rVV10": [0.44, 0.96, 4.2, 5.7, 6.8], "optB88-vdW": [0.59, 1.08, 2.9, 4.7, 5.9], "RPBE": [0.59, 1.08, 2.9, 4.7, 5.9], "bonds_at_the_saddle": "C–H 1.65 Å", "log10_prefactor": 14.2}, {"step": "C6H6* → C6H6(g)", "rev-vdW-DF2": [2.39, 2.39, -7.8, -3.4, -0.4], "r²SCAN+rVV10": [2.81, 2.81, -12.3, -7.1, -3.5], "optB88-vdW": [2.21, 2.21, -5.9, -1.8, 1.0], "RPBE": [0.61, 0.61, 11.1, 12.2, 13.0], "log10_prefactor": 17.6}, {"step": "cyclo[C(CH)CHCHCHCH]* → cyclo[C(C)CHCHCHCH]* + H*", "rev-vdW-DF2": [-0.03, 0.57, 8.2, 9.1, 9.7], "r²SCAN+rVV10": [-0.13, 0.51, 8.8, 9.6, 10.1], "optB88-vdW": [0.06, 0.65, 7.3, 8.4, 9.1], "RPBE": [0.05, 0.63, 7.5, 8.5, 9.2], "bonds_at_the_saddle": "C–H 1.58 Å", "log10_prefactor": 14.1}, {"step": "cyclo[C(C)CHCHCHCH]* → cyclo[C(C)CCHCHCH]* + H*", "rev-vdW-DF2": [0.6, 1.14, 3.0, 4.9, 6.2], "r²SCAN+rVV10": [0.61, 1.19, 2.4, 4.4, 5.8], "optB88-vdW": [0.59, 1.13, 3.1, 5.0, 6.3], "RPBE": [0.45, 1.01, 4.3, 6.0, 7.2], "bonds_at_the_saddle": "C–H 1.63 Å", "log10_prefactor": 14.9}, {"step": "cyclo[C(C)CCHCHCH]* → CCHCHCHCC*", "rev-vdW-DF2": [-0.41, 0.73, 6.2, 7.6, 8.5], "r²SCAN+rVV10": [-0.42, 0.79, 5.5, 7.0, 8.0], "optB88-vdW": [-0.47, 0.71, 6.4, 7.7, 8.6], "RPBE": [-0.63, 0.57, 7.9, 9.0, 9.7], "bonds_at_the_saddle": "C–C 1.94 Å", "log10_prefactor": 13.9}, {"step": "CCHCHCHCC* → CCHCHCHC* + C*", "rev-vdW-DF2": [-0.44, 0.83, 4.7, 6.1, 7.1], "r²SCAN+rVV10": [-0.67, 0.8, 4.9, 6.3, 7.3], "optB88-vdW": [-0.29, 0.92, 3.7, 5.3, 6.4], "RPBE": [-0.06, 0.98, 3.0, 4.7, 6.0], "bonds_at_the_saddle": "C–C 1.97 Å", "log10_prefactor": 13.4}, {"step": "Rh* → Rh(s)", "reaction_energy_eV": {"rev-vdW-DF2": -1.55, "r²SCAN+rVV10": -1.62, "optB88-vdW": -1.47, "RPBE": -1.36}}, {"step": "C* + H* → CH*", "rev-vdW-DF2": [-0.28, 0.74, 5.5, 6.9, 7.8], "r²SCAN+rVV10": [-0.17, 0.82, 4.7, 6.2, 7.3], "optB88-vdW": [-0.35, 0.74, 5.5, 6.9, 7.9], "RPBE": [-0.37, 0.73, 5.6, 7.0, 8.0], "bonds_at_the_saddle": "C–H 1.61 Å", "log10_prefactor": 13.4}, {"step": "2 CH* → C2H2*", "times": "1/4", "rev-vdW-DF2": [0.46, 1.14, 0.6, 2.8, 4.3], "r²SCAN+rVV10": [0.57, 1.21, -0.1, 2.1, 3.7], "optB88-vdW": [0.4, 1.13, 0.7, 2.9, 4.4], "RPBE": [0.4, 1.13, 0.8, 2.9, 4.4], "bonds_at_the_saddle": "C–C 2.31 Å", "log10_prefactor": 12.8}, {"step": "C2H2* → CHC* + H*", "times": "1/4", "rev-vdW-DF2": [0.27, 0.97, 4.6, 6.2, 7.3], "r²SCAN+rVV10": [0.17, 0.93, 5.1, 6.6, 7.7], "optB88-vdW": [0.4, 1.09, 3.3, 5.1, 6.4], "RPBE": [0.39, 1.09, 3.3, 5.1, 6.4], "bonds_at_the_saddle": "C–H 1.61 Å", "log10_prefactor": 14.7}, {"step": "CHC* + CH* → CHCHC*", "times": "1/4", "rev-vdW-DF2": [0.07, 1.21, 0.1, 2.3, 3.9], "r²SCAN+rVV10": [0.16, 1.35, -1.4, 1.2, 2.9], "optB88-vdW": [0.0, 1.17, 0.5, 2.7, 4.2], "RPBE": [0.01, 1.19, 0.3, 2.5, 4.1], "bonds_at_the_saddle": "C–C 2.00 Å", "log10_prefactor": 13.0}, {"step": "CHCHC* + CH* → CHCHCHC*", "times": "1/4", "rev-vdW-DF2": [0.0, 0.92, 3.0, 4.7, 5.9], "r²SCAN+rVV10": [0.09, 1.05, 1.6, 3.6, 5.0], "optB88-vdW": [0.0, 0.94, 2.7, 4.5, 5.7], "RPBE": [0.01, 0.95, 2.7, 4.5, 5.7], "bonds_at_the_saddle": "C–C 1.94 Å", "log10_prefactor": 12.8}, {"step": "CHCHCHC* → CCHCHC* + H*", "times": "1/4", "rev-vdW-DF2": [-0.25, 0.33, 10.8, 11.2, 11.5], "r²SCAN+rVV10": [-0.31, 0.3, 11.0, 11.4, 11.7], "optB88-vdW": [-0.21, 0.38, 10.2, 10.7, 11.1], "RPBE": [-0.23, 0.36, 10.4, 10.9, 11.3], "bonds_at_the_saddle": "C–H 1.57 Å", "log10_prefactor": 14.1}, {"step": "2 H* → H2*, with no saddle by assumption", "times": "11/4", "note": "Many starts of H2* fell apart as they relaxed on the learned potential PET-MAD, so the simulation lets it split and rejoin with no saddle, beside any path that has one. DFT didn't test that.", "reaction_energy_eV": {"rev-vdW-DF2": 0.57, "r²SCAN+rVV10": 0.62, "optB88-vdW": 0.53, "RPBE": 0.53}}, {"step": "H2* → H2(g)", "times": "11/4", "rev-vdW-DF2": [0.47, 0.47, 9.4, 10.2, 10.7], "r²SCAN+rVV10": [0.65, 0.65, 7.4, 8.6, 9.3], "optB88-vdW": [0.39, 0.39, 10.3, 10.9, 11.3], "RPBE": [0.22, 0.22, 12.0, 12.3, 12.6], "log10_prefactor": 14.3}]}, {"dose": "O2", "sum": "CCHCHCHC* + 1/4 CCHCHC* + 33/4 O2(g) → 6 CO2(g) + 7/4 H2O(g) + 11/4 O*", "steps": [{"step": "O2(g) → O2*", "times": "33/4", "rev-vdW-DF2": [-1.7, 0.0, 5.2, 5.1, 5.1], "r²SCAN+rVV10": [-1.71, 0.0, 5.2, 5.1, 5.1], "optB88-vdW": [-1.73, 0.0, 5.2, 5.1, 5.1], "RPBE": [-0.92, 0.0, 5.2, 5.1, 5.1]}, {"step": "O2* → 2 O*", "times": "33/4", "rev-vdW-DF2": [-2.72, 0.09, 12.3, 12.4, 12.5], "r²SCAN+rVV10": [-2.93, 0.15, 11.6, 11.9, 12.0], "optB88-vdW": [-2.72, 0.08, 12.4, 12.5, 12.6], "RPBE": [-2.58, 0.11, 12.0, 12.2, 12.3], "bonds_at_the_saddle": "O–O 1.65 Å", "log10_prefactor": 13.2}, {"step": "CCHCHCHC* + O* → CCHCHCHCO*", "rev-vdW-DF2": [0.28, 1.66, -4.6, -1.5, 0.6], "r²SCAN+rVV10": [0.32, 1.81, -6.2, -2.8, -0.5], "optB88-vdW": [0.32, 1.68, -4.8, -1.7, 0.5], "RPBE": [0.29, 1.7, -5.0, -1.9, 0.4], "bonds_at_the_saddle": "C–O 1.89 Å", "log10_prefactor": 13.1}, {"step": "CCHCHCHCO* → CHCHCHC* + CO*", "rev-vdW-DF2": [-0.66, 0.7, 6.7, 8.0, 8.8], "r²SCAN+rVV10": [-0.68, 0.77, 6.0, 7.3, 8.3], "optB88-vdW": [-0.6, 0.71, 6.6, 7.9, 8.8], "RPBE": [-0.77, 0.53, 8.6, 9.5, 10.1], "bonds_at_the_saddle": "C–C 1.82 Å", "log10_prefactor": 14.1}, {"step": "CHCHCHC* → CCHCHC* + H*", "values": "as above"}, {"step": "CCHCHC* + O* → CCHCHCO*", "times": "5/4", "rev-vdW-DF2": [0.0, 1.73, -4.7, -1.5, 0.8], "r²SCAN+rVV10": [0.07, 1.94, -6.9, -3.3, -0.8], "optB88-vdW": [-0.02, 1.65, -3.8, -0.8, 1.4], "RPBE": [-0.1, 1.61, -3.4, -0.4, 1.7], "bonds_at_the_saddle": "C–O 1.89 Å", "log10_prefactor": 13.8}, {"step": "CCHCHCO* → CHCHC* + CO*", "times": "5/4", "rev-vdW-DF2": [-0.43, 0.87, 4.9, 6.5, 7.6], "r²SCAN+rVV10": [-0.47, 0.92, 4.3, 6.0, 7.2], "optB88-vdW": [-0.42, 0.87, 4.9, 6.5, 7.6], "RPBE": [-0.56, 0.68, 6.9, 8.1, 9.0], "bonds_at_the_saddle": "C–C 1.80 Å", "log10_prefactor": 14.1}, {"step": "CHCHC* → CCHC* + H*", "times": "5/4", "rev-vdW-DF2": [0.23, 0.75, 6.4, 7.6, 8.4], "r²SCAN+rVV10": [0.19, 0.75, 6.4, 7.6, 8.4], "optB88-vdW": [0.32, 0.84, 5.5, 6.8, 7.8], "RPBE": [0.29, 0.81, 5.8, 7.1, 8.0], "bonds_at_the_saddle": "C–H 1.63 Å", "log10_prefactor": 14.2}, {"step": "CCHC* → CHC* + C*", "times": "5/4", "rev-vdW-DF2": [-0.02, 1.13, 2.1, 4.2, 5.6], "r²SCAN+rVV10": [-0.18, 1.13, 2.2, 4.2, 5.6], "optB88-vdW": [0.04, 1.13, 2.2, 4.2, 5.6], "RPBE": [0.07, 1.18, 1.6, 3.7, 5.2], "bonds_at_the_saddle": "C–C 2.15 Å", "log10_prefactor": 14.1}, {"step": "CHC* → CH* + C*", "times": "5/4", "rev-vdW-DF2": [-0.45, 0.87, 3.6, 5.2, 6.3], "r²SCAN+rVV10": [-0.57, 0.85, 3.9, 5.4, 6.5], "optB88-vdW": [-0.45, 0.86, 3.7, 5.2, 6.3], "RPBE": [-0.42, 0.87, 3.6, 5.1, 6.3], "bonds_at_the_saddle": "C–C 2.29 Å", "log10_prefactor": 12.8}, {"step": "CH* + O* → HCO*", "times": "5/4", "rev-vdW-DF2": [0.4, 1.68, -4.6, -1.5, 0.7], "r²SCAN+rVV10": [0.52, 1.84, -6.3, -2.9, -0.4], "optB88-vdW": [0.36, 1.69, -4.6, -1.5, 0.7], "RPBE": [0.28, 1.66, -4.4, -1.3, 0.9], "bonds_at_the_saddle": "C–O 1.81 Å", "log10_prefactor": 13.3}, {"step": "HCO* → CO* + H*", "times": "5/4", "rev-vdW-DF2": [-1.08, 0.34, 10.3, 10.8, 11.2], "r²SCAN+rVV10": [-1.15, 0.31, 10.7, 11.2, 11.5], "optB88-vdW": [-1.01, 0.39, 9.8, 10.4, 10.9], "RPBE": [-1.15, 0.35, 10.2, 10.8, 11.2], "bonds_at_the_saddle": "C–H 1.19 Å", "log10_prefactor": 13.9}, {"step": "C* + O* → CO*", "times": "5/2", "rev-vdW-DF2": [-0.96, 1.84, -6.1, -2.7, -0.3], "r²SCAN+rVV10": [-0.79, 2.03, -8.2, -4.4, -1.8], "optB88-vdW": [-1.0, 1.84, -6.1, -2.7, -0.3], "RPBE": [-1.24, 1.8, -5.7, -2.4, 0.0], "bonds_at_the_saddle": "C–O 1.86 Å", "log10_prefactor": 13.5}, {"step": "CO* + O* → CO2*", "times": "6", "rev-vdW-DF2": [0.95, 1.43, -2.1, 0.6, 2.5], "r²SCAN+rVV10": [1.12, 1.54, -3.2, -0.3, 1.7], "optB88-vdW": [0.86, 1.39, -1.6, 1.0, 2.9], "RPBE": [0.38, 1.36, -1.2, 1.3, 3.1], "bonds_at_the_saddle": "O–C 1.78 Å", "log10_prefactor": 13.2}, {"step": "CO2* → CO2(g)", "times": "6", "rev-vdW-DF2": [0.17, 0.17, 12.3, 12.4, 12.5], "r²SCAN+rVV10": [0.27, 0.27, 11.3, 11.6, 11.8], "optB88-vdW": [0.23, 0.23, 11.7, 11.9, 12.1], "RPBE": [-0.11, 0.0, 13.0, 13.1, 13.1], "log10_prefactor": 14.0}, {"step": "H* + O* → OH*", "times": "7/2", "rev-vdW-DF2": [0.29, 1.29, 0.6, 2.9, 4.5], "r²SCAN+rVV10": [0.29, 1.4, -0.6, 1.9, 3.7], "optB88-vdW": [0.25, 1.3, 0.4, 2.8, 4.4], "RPBE": [0.3, 1.27, 0.8, 3.1, 4.7], "bonds_at_the_saddle": "O–H 1.36 Å", "log10_prefactor": 14.2}, {"step": "2 OH* → H2O* + O*", "times": "7/4", "rev-vdW-DF2": [-0.26, 0.11, 12.1, 12.2, 12.2], "r²SCAN+rVV10": [-0.11, 0.26, 10.5, 10.9, 11.1], "optB88-vdW": [-0.26, 0.11, 12.1, 12.2, 12.2], "RPBE": [-0.53, 0.0, 13.0, 13.1, 13.1], "bonds_at_the_saddle": "O–H 1.32 Å, H–O 1.14 Å", "log10_prefactor": 13.2}, {"step": "H2O* → H2O(g)", "times": "7/4", "rev-vdW-DF2": [0.5, 0.5, 10.1, 10.8, 11.3], "r²SCAN+rVV10": [0.64, 0.64, 8.6, 9.6, 10.2], "optB88-vdW": [0.51, 0.51, 10.0, 10.7, 11.2], "RPBE": [0.08, 0.08, 13.0, 13.1, 13.1], "log10_prefactor": 15.2}]}, {"dose": "H2", "sum": "11/4 H2(g) + 11/4 O* → 11/4 H2O(g)", "steps": [{"step": "H2(g) → H2*", "times": "11/4", "rev-vdW-DF2": [-0.47, 0.0, 5.8, 5.7, 5.7], "r²SCAN+rVV10": [-0.65, 0.0, 5.8, 5.7, 5.7], "optB88-vdW": [-0.39, 0.0, 5.8, 5.7, 5.7], "RPBE": [-0.22, 0.0, 5.8, 5.7, 5.7]}, {"step": "H2* → 2 H*", "times": "11/4", "rev-vdW-DF2": [-0.57, 0.02, 13.0, 13.1, 13.1], "r²SCAN+rVV10": [-0.62, 0.01, 13.0, 13.1, 13.1], "optB88-vdW": [-0.53, 0.04, 13.0, 13.1, 13.1], "RPBE": [-0.53, 0.03, 13.0, 13.1, 13.1], "bonds_at_the_saddle": "H–H 1.17 Å", "log10_prefactor": 13.3}, {"step": "H* + O* → OH*", "times": "11/2", "values": "as above"}, {"step": "2 OH* → H2O* + O*", "times": "11/4", "values": "as above"}, {"step": "H2O* → H2O(g)", "times": "11/4", "values": "as above"}]}]}, "competing_reactions": {"fastest_steps_of_each_reactant_and_ligand": {"Rh(MeCp)(chd)*": [{"step": "Rh(MeCp)(chd)* → Rh(cyclo[C(CH2)CHCHCHCH])(chd)* + H*", "values": "as above"}, {"step": "Rh(MeCp)(chd)* + O* → Rh(chd)* + cyclo[C(CH3)(O)CHCHCHCH]*", "note": "Its top isn't a converged saddle, but is held where a learned potential's was.", "rev-vdW-DF2": [-1.17, 0.26, 9.5, 9.9, 10.2], "r²SCAN+rVV10": [-1.21, 0.28, 9.3, 9.7, 10.1], "optB88-vdW": [-1.19, 0.23, 9.7, 10.1, 10.4], "RPBE": [-0.84, 0.47, 7.3, 8.1, 8.7], "log10_prefactor": 12.2}, {"step": "Rh(MeCp)(chd)* → Rh(chd)* + (MeCp)*", "note": "Its top isn't a converged saddle, but is held where a learned potential's was.", "rev-vdW-DF2": [-2.11, 0.34, 8.5, 9.1, 9.5], "r²SCAN+rVV10": [-2.26, 0.36, 8.3, 8.9, 9.4], "optB88-vdW": [-2.11, 0.34, 8.5, 9.1, 9.6], "RPBE": [-1.68, 0.43, 7.6, 8.4, 8.9], "log10_prefactor": 12.1}, {"step": "Rh(MeCp)(chd)* → Rh(MeCp)(chd)(g)", "rev-vdW-DF2": [1.35, 1.35, 3.0, 5.4, 7.1], "r²SCAN+rVV10": [1.73, 1.73, -1.1, 2.1, 4.3], "optB88-vdW": [1.36, 1.36, 2.8, 5.3, 7.0], "RPBE": [-0.51, 0.0, 13.0, 13.1, 13.1], "log10_prefactor": 17.3}], "O2*": [{"step": "O2* → 2 O*", "values": "as above"}, {"step": "O2* → O2(g)", "rev-vdW-DF2": [1.7, 1.7, -1.0, 2.1, 4.2], "r²SCAN+rVV10": [1.71, 1.71, -1.1, 2.0, 4.1], "optB88-vdW": [1.73, 1.73, -1.3, 1.8, 3.9], "RPBE": [0.92, 0.92, 7.3, 8.9, 10.0], "log10_prefactor": 17.0}], "H2*": [{"step": "H2* → 2 H*", "values": "as above"}, {"step": "H2* → H2(g)", "values": "as above"}], "(MeCp)*": [{"step": "(MeCp)* → cyclo[C(CH2)CHCHCHCH]* + H*", "rev-vdW-DF2": [-0.42, 0.38, 10.3, 10.8, 11.2], "r²SCAN+rVV10": [-0.51, 0.34, 10.8, 11.2, 11.5], "optB88-vdW": [-0.34, 0.47, 9.3, 10.0, 10.5], "RPBE": [-0.21, 0.56, 8.4, 9.3, 9.8], "bonds_at_the_saddle": "C–H 1.42 Å", "log10_prefactor": 14.1}, {"step": "(MeCp)* + O* → cyclo[C(CH2)CHCHCHCH]* + OH*", "rev-vdW-DF2": [-0.13, 1.1, 2.3, 4.1, 5.3], "r²SCAN+rVV10": [-0.23, 1.16, 1.7, 3.6, 4.9], "optB88-vdW": [-0.09, 1.11, 2.2, 4.0, 5.3], "RPBE": [0.09, 1.16, 1.6, 3.6, 4.9], "bonds_at_the_saddle": "C–H 1.48 Å, H–O 1.12 Å", "log10_prefactor": 13.7}], "chd*": [{"step": "chd* → cyclo[CH2CHCHCHCHCH]* + H*", "rev-vdW-DF2": [-0.62, 0.29, 10.2, 10.7, 11.1], "r²SCAN+rVV10": [-0.73, 0.28, 10.3, 10.8, 11.1], "optB88-vdW": [-0.52, 0.32, 9.9, 10.4, 10.8], "RPBE": [-0.45, 0.31, 10.0, 10.5, 10.9], "bonds_at_the_saddle": "C–H 1.14 Å", "log10_prefactor": 13.3}, {"step": "chd* → chd(g)", "rev-vdW-DF2": [2.4, 2.4, -7.2, -2.7, 0.4], "r²SCAN+rVV10": [2.81, 2.81, -11.5, -6.3, -2.7], "optB88-vdW": [2.3, 2.3, -6.1, -1.9, 1.1], "RPBE": [0.7, 0.7, 11.0, 12.2, 13.1], "log10_prefactor": 18.4}]}, "the_precursor_alone": {"about": "One dose and purge of the precursor on the clean face at 400 °C, in rev-vdW-DF2's simulation.", "gases_given_off_less_taken_up_per_nm2": {"H2(g)": 6.8, "Rh(MeCp)(chd)(g)": -1.7, "C6H6(g)": 0.38, "chd(g)": 0.0058}, "left_on_each_nm2": {"CCHCHC*": 2.4, "CCHCHCHC*": 1.7}, "one_of_its_routes": "Rh(MeCp)(chd)(g) → Rh(s) + C6H6(g) + CCHCHCHC* + 1/4 CCHCHC* + 11/4 H2(g)", "steps": [{"step": "Rh(MeCp)(chd)(g) → Rh(MeCp)(chd)*", "values": "as above"}, {"step": "Rh(MeCp)(chd)* → Rh(cyclo[C(CH2)CHCHCHCH])(chd)* + H*", "values": "as above"}, {"step": "Rh(cyclo[C(CH2)CHCHCHCH])(chd)* → Rh(chd)* + cyclo[C(CH2)CHCHCHCH]*", "values": "as above"}, {"step": "Rh(chd)* → Rh(cyclo[CH2CHCHCHCHCH])* + H*", "values": "as above"}, {"step": "Rh(cyclo[CH2CHCHCHCHCH])* → Rh* + cyclo[CH2CHCHCHCHCH]*", "values": "as above"}, {"step": "cyclo[CH2CHCHCHCHCH]* → C6H6* + H*", "values": "as above"}, {"step": "cyclo[C(CH2)CHCHCHCH]* → cyclo[C(CH)CHCHCHCH]* + H*", "values": "as above"}, {"step": "C6H6* → C6H6(g)", "values": "as above"}, {"step": "cyclo[C(CH)CHCHCHCH]* → cyclo[C(C)CHCHCHCH]* + H*", "values": "as above"}, {"step": "cyclo[C(C)CHCHCHCH]* → cyclo[C(C)CCHCHCH]* + H*", "values": "as above"}, {"step": "cyclo[C(C)CCHCHCH]* → CCHCHCHCC*", "values": "as above"}, {"step": "CCHCHCHCC* → CCHCHCHC* + C*", "values": "as above"}, {"step": "C* + H* → CH*", "times": "1/2", "values": "as above"}, {"step": "CH* + C* → CHC*", "times": "1/4", "rev-vdW-DF2": [0.45, 1.33, -1.1, 1.3, 3.1], "r²SCAN+rVV10": [0.57, 1.42, -2.1, 0.5, 2.4], "optB88-vdW": [0.45, 1.31, -1.0, 1.5, 3.2], "RPBE": [0.42, 1.3, -0.8, 1.6, 3.3], "bonds_at_the_saddle": "C–C 2.29 Å", "log10_prefactor": 13.0}, {"step": "CHC* + CH* → CHCHC*", "times": "1/4", "values": "as above"}, {"step": "CHCHC* + C* → CCHCHC*", "times": "1/4", "rev-vdW-DF2": [-0.54, 0.99, 2.3, 4.2, 5.5], "r²SCAN+rVV10": [-0.39, 1.15, 0.7, 2.8, 4.3], "optB88-vdW": [-0.56, 1.0, 2.2, 4.1, 5.4], "RPBE": [-0.59, 0.99, 2.4, 4.2, 5.5], "bonds_at_the_saddle": "C–C 2.08 Å", "log10_prefactor": 12.9}, {"step": "2 H* → H2*, with no saddle by assumption", "times": "11/4", "values": "as above"}, {"step": "H2* → H2(g)", "times": "11/4", "values": "as above"}, {"step": "Rh* → Rh(s)", "values": "as above"}]}, "by_thermodynamics": {"about": "Each reactant's most favourable overall reaction by itself or with the film, whatever its rate, among the calculated solids and this network's gases, by rev-vdW-DF2's free energy at 300 °C.", "Rh(MeCp)(chd)": {"reaction": "Rh(MeCp)(chd)(g) → Rh(s) + 33/4 C(s) + 15/4 CH4(g)", "electronic energy, and free energy at 200, 300 and 400 °C with each gas at 1 bar, in eV": {"rev-vdW-DF2": [-4.95, -6.7, -7.03, -7.34], "r²SCAN+rVV10": [-5.11, -6.86, -7.19, -7.49], "optB88-vdW": [-5.15, -6.9, -7.22, -7.53], "RPBE": [-4.02, -5.77, -6.1, -6.41]}, "agreement": "The functionals agree on the sign at 300 °C, where they differ by up to 1.12 eV, or 16% of its mean size."}, "O2": {"reaction": "Rh(s) + O2(g) → RhO2(s)", "electronic energy, and free energy at 200, 300 and 400 °C with each gas at 1 bar, in eV": {"rev-vdW-DF2": [-2.83, -1.84, -1.65, -1.45], "r²SCAN+rVV10": [-3.03, -2.04, -1.85, -1.66], "optB88-vdW": [-3.05, -2.07, -1.87, -1.68], "RPBE": [-1.83, -0.85, -0.65, -0.46]}, "agreement": "The functionals agree on the sign at 300 °C, where they differ by up to 1.22 eV, or 81% of its mean size."}, "H2": "none"}, "decomposition_in_the_gas": {"method": "Single points in Gaussian bases in our DFT code, on PBE0-D3(BJ) structures, for the single steps that a search with the learned potential OrbMol-v2 found likeliest. Saddles have transition-state theory's rates, and bonds that break without one a ceiling, from rejoining at every collision. The rates are for 10 Pa of the vapour in 100 Pa of N2, and are forward ones alone, so less is lost where the products rejoin. Surfaces, chains and routes of several steps aren't counted, and can be far faster. Against 5 measured rates of silanes' and aluminium alkyls' eliminations at high pressure, the rates were off by a mean factor of 18.1 in ωB97M-V, 19.8 in PBE0-D3(BJ) and 86.0 in r²SCAN-D4. As free-energy barriers, in ωB97M-V, 8 differences between them of over 0.2 eV (0.68 on average) were 29% off, and 100% had the right sign. So ωB97M-V missed our pass mark (tenfold, with differences under 50% off and 85% right in sign). No transition metal's rate was checked, nor the slowing at low pressure. These rates aren't in the simulation.", "Rh(MeCp)(chd)": {"fastest_at_400_°C": "Rh(MeCp)(chd) → Rh(MeCp) + chd", "doubts": ["A cyclic diene can pass its hydrogens to the metal and on to another ligand, or lose them as H2, in several steps, which the total lacks.", "Some of these results are doubtful; see the notes after them."], "log10 of a ceiling on the calculated channels' forward rate per second at 200, 300 and 400 °C": {"ωB97M-V": [-13.5, -7.5, -3.3], "PBE0-D3(BJ)": [-15.7, -9.3, -4.8], "r²SCAN-D4": [-18.0, -11.2, -6.4], "ωB97M(2)": [-20.7, -13.4, -8.3], "CCSD(T)": [-19.2, -12.2, -7.3]}, "notes_on_the_results": {"doubts": ["The fastest channel, Rh(MeCp)(chd) → Rh(MeCp) + chd, needs a change of spin, so its real rate may be lower by many powers of ten.", "ωB97M-V's energy of Rh(MeCp)(chd) → Rh(MeCp) + chd is 52 kJ/mol below CCSD(T)'s 373 (both electronic), so the main value is unsure."]}}, "O2": {"fastest_at_400_°C": "O2 → 2 O", "log10 of a ceiling on the calculated channels' forward rate per second at 200, 300 and 400 °C": {"ωB97M-V": [-48.3, -38.7, -32.0], "PBE0-D3(BJ)": [-49.1, -39.4, -32.5], "r²SCAN-D4": [-51.4, -41.2, -34.1], "ωB97M(2)": [-47.9, -38.4, -31.7], "CCSD(T)": [-45.8, -36.6, -30.2]}}, "H2": {"fastest_at_400_°C": "H2 → 2 H", "log10 of a ceiling on the calculated channels' forward rate per second at 200, 300 and 400 °C": {"ωB97M-V": [-39.8, -31.6, -25.8], "PBE0-D3(BJ)": [-38.0, -30.1, -24.5], "r²SCAN-D4": [-39.4, -31.3, -25.6], "ωB97M(2)": [-39.8, -31.6, -25.8], "CCSD(T)": [-40.2, -31.9, -26.1]}}}}, "simulated_growth": {"about": "Simulated every 25 °C. Growth is the metal's atoms a nm² in the last cycle, and counts from 0.15. It's unlimited, as in chemical vapour deposition, if it's over 30 or if a dose of the precursor by itself still deposits over a quarter as much after 200 to 1,900 s of it, on the shared steps, which lack any traps or routes that this cycle's add. That deposit may then still be changing, by tenfold or more. What one reactant deposits otherwise is named at about that share, and etching is a net loss of the metal. Such rates assume an endless supply of gas. Self-limited growth needn't be saturated, since the cycle may clear the residues that stop a reactant by itself. A window is where growth is self-limited, the metal's share of the deposit is within 9 at.% of the film's, the precursor doesn't go on depositing with its residues, and no foreign solid is named. One is named only if it's favoured at the end of every dose (in unlimited growth, of the precursor's), among the elements and the incomplete set of compounds, nearly all binary, that were calculated. The face also has to hold over one atom a nm² of each of its foreign elements, even if only in whole ligands, so a solid may be favoured within a window too. Of several, the one that gains most for each of its atoms is named, though another may be more stable. Where the cycles swing, and no solid passes that test in all of them, one that passes it in over half of them is named. Wherever growth passed those tests as self-limited, up to five cycles were also run with the precursor's dose 100 times as long, and likewise with that of any co-reactant with Al or Zn. The precursor's part of a deposit is its metal, and that co-reactant's is all the rest. Unless that part was then under 4.5 atoms a nm², or under 7.5 times the usual growth, whole runs followed with the dose 10 and 100 times as long, and one that swings gives its mean. A rise from one length to the next is steep if each usual dose's length adds over 0.15 atoms a nm², and over a quarter of the usual growth. Growth doesn't count as self-limited where that part passes 45 atoms a nm² (80 for the precursor on a metal, with a co-reactant of Si or B, or with one of Al or Zn where the precursor alone deposits under 0.15) with or after a steep rise, even if it then levels off. Where the hundredfold dose gave under 45, but over 13.5 and over 22.5 times the usual growth, a dose 1,000 times as long was run too, which counts only if its own rise is steep. All those runs start from the clean face, which a longer dose can poison sooner, so a rise can be missed. The amounts are given up to 400 °C, and not for the further runs. All four functionals put every checked deposition from a halide, a carbonyl or RuO4 too far uphill, by about half of its enthalpy's mean size, so a lack of growth, or etching, may be false even where they agree.", "doubt": "The precursor's carbon has no sink in the model's main runs, so any that stays shuts the face, and limits the growth by assumption. A lack of deposition by the precursor alone, or a window's upper end, is therefore no sign that it's stable. In the other limit, if its carbon can also become graphite with no barrier, which may be too easy, the precursor alone first goes on depositing at 375 °C in rev-vdW-DF2. Only bare C atoms and chains become graphite, so any other fragments can jam the face, and delay that by over 100 K. RhO2 leaves as fast as its vapour pressure in the model allows at 350 to 400 °C in RPBE. That rate is an upper bound, and the pressure can be several powers of ten off, so any etching, onset or end of growth there is unsure. At 150 °C in r²SCAN+rVV10 the cycles don't settle, but swing, and their mean is given. Such swings need the model's uniform layer, and may not be real. Up to 400 °C the film is etched as RhO2 in only some functionals (375 to 400 °C in RPBE), so that may be their error. At 375 °C that gas's vapour pressure is about 1e-17 Pa in rev-vdW-DF2, 1e-23 Pa in r²SCAN+rVV10, 1e-18 Pa in optB88-vdW and 1e-5 Pa in RPBE.", "rev-vdW-DF2": {"outcomes": {"50 °C": "no growth of Rh, with solid C favoured", "75 °C": "no growth of Rh", "100 to 650 °C": "self-limited growth"}, "°C": [100, 150, 200, 250, 300, 350, 400], "Rh in a cycle": [0.46, 2.9, 3.1, 2.8, 2.2, 1.8, 1.6], "Rh from the precursor alone, with no sink for its carbon": [0, 0, 0, 0, 0, 0, 0], "Rh from the precursor alone, if its residues can form solids, and its carbon graphite, with no barrier": [0, 0, 0, 0, 0, 0, 2.4], "C left in broken ligands by its first dose": [17, 18, 19, 19, 19, 18, 18], "at_75_°C_where_the_cycles_give_no_growth": {"left_on_each_nm2": {"O*": 5.3, "CCHCHCHC*": 1.6, "CHCHC*": 1.2, "H*": 1.1}, "most_limiting_step": "None was confirmed. Making O2* → 2 O* ten times faster both ways raises the growth a few cycles later from 0.011 to 0.036, the most of 29 tried that pile up no residue, but that gain fades. Over the last 20 of 200 more cycles the mean growth is 9.3e-05 with that haste, and 0.0031 without. No other step was followed so long."}}, "r²SCAN+rVV10": {"outcomes": {"50 to 125 °C": "no growth of Rh, with solid C favoured", "150 to 650 °C": "self-limited growth"}, "°C": [100, 150, 200, 250, 300, 350, 400], "Rh in a cycle": [0.011, 0.4, 3.1, 3.2, 3.1, 2.6, 2.0], "Rh from the precursor alone, with no sink for its carbon": [0, 0, 0, 0, 0, 0, 0], "Rh from the precursor alone, if its residues can form solids, and its carbon graphite, with no barrier": [0.013, 0, 0, 0, 0, 0, 2.7], "where_the_layer_swings_from_cycle_to_cycle_so_that_the_last_ones'_mean_is_given": "150 °C", "C left in broken ligands by its first dose": [18, 18, 19, 19, 19, 19, 19], "at_125_°C_where_the_cycles_give_no_growth": {"left_on_each_nm2": {"H*": 4.0, "CCHCHCHC*": 2.9, "O*": 2.8, "CCHCHC*": 0.98}, "most_limiting_step": "CCHCHCHC* + O* → CCHCHCHCO*, in the dose and purge of O2. Its barrier on the bare face is 1.81 eV. Made ten times faster both ways, it raises the growth a few cycles later from 0.0012 to 0.11, the most of 27 tried that pile up no residue. Over the last 20 of 200 more cycles the mean growth is 0.1 with that haste, and 0.0022 without."}}, "optB88-vdW": {"outcomes": {"50 °C": "no growth of Rh, with solid C favoured", "75 °C": "no growth of Rh", "100 to 650 °C": "self-limited growth"}, "°C": [100, 150, 200, 250, 300, 350, 400], "Rh in a cycle": [0.41, 2.9, 3.1, 2.8, 2.2, 1.9, 1.8], "Rh from the precursor alone, with no sink for its carbon": [0, 0, 0, 0, 0, 0, 0], "Rh from the precursor alone, if its residues can form solids, and its carbon graphite, with no barrier": [0, 0, 0, 0, 0, 0.021, 2.7], "still_changing_in_the_last_cycle": "75 to 125 °C", "C left in broken ligands by its first dose": [16, 17, 19, 19, 19, 19, 18], "at_75_°C_where_the_cycles_give_no_growth": {"left_on_each_nm2": {"O*": 7.1, "CHCHC*": 2.4, "CHCCH*": 1.6, "CCHC*": 0.69}, "most_limiting_step": "None was confirmed. Making H* + O* → OH* ten times faster both ways raises the growth a few cycles later from 0.004 to 0.01, the most of 44 tried that pile up no residue, but that gain fades. Over the last 20 of 200 more cycles the mean growth is 0.00017 with that haste, and 0.00056 without. No other step was followed so long."}}, "RPBE": {"outcomes": {"50 to 350 °C": "no growth of Rh", "375 to 650 °C": "etching"}, "°C": [100, 150, 200, 250, 300, 350, 400], "Rh in a cycle": [0, 0, 0, 0, 0, -0.073, -1.5], "Rh from the precursor alone, with no sink for its carbon": [0, 0, 0, 0, 0, 0, 0], "Rh from the precursor alone, if its residues can form solids, and its carbon graphite, with no barrier": [0, 0, 0, 0, 0, 0, 0], "C left in broken ligands by its first dose": [0, 0, 0, 0, 0, 0, 0], "at_350_°C_where_the_cycles_give_no_growth": {"left_on_each_nm2": {}}}, "rev-vdW-DF2, if every adsorbate crowds every other": {"50 to 75 °C": "no growth of Rh, with solid RhO2 favoured", "100 to 175 °C": "no growth of Rh, with solid C favoured", "200 to 250 °C": "self-limited growth, with solid C favoured", "275 to 650 °C": "self-limited growth"}}, "one_simulated_cycle": {"about": "Cycle 3 of rev-vdW-DF2's simulation at 250 °C, on each nm². Only the largest amounts are given.", "doses": [{"dose": "Rh(MeCp)(chd)", "gases_given_off_less_taken_up": {"H2(g)": 8.2, "Rh(MeCp)(chd)(g)": -2.8, "C6H6(g)": 2.5}, "left_after_its_purge": {"CCHCHCHC*": 2.8, "CCHCHC*": 0.75, "CCHCHCCHC*": 0.2, "CHCCHCHC*": 0.088}}, {"dose": "O2", "gases_given_off_less_taken_up": {"O2(g)": -28, "CO2(g)": 19, "H2O(g)": 4.6, "H2(g)": 0.82, "C2H2(g)": 0.0061}, "left_after_its_purge": {"O*": 13}}, {"dose": "H2", "gases_given_off_less_taken_up": {"H2(g)": -13, "H2O(g)": 13}, "left_after_its_purge": {}}]}, "simulated_window_up_to_400_°C": {"rev-vdW-DF2": "100 to 400 °C", "r²SCAN+rVV10": "150 to 400 °C", "optB88-vdW": "100 to 400 °C", "RPBE": "none", "agreement": "The functionals disagree on whether there is one.", "rev-vdW-DF2, if every adsorbate crowds every other": "275 to 400 °C", "rev-vdW-DF2, if the steps whose tops weren't found have no barrier": "100 to 400 °C", "what the precursor's own deposition leaves of each window if its carbon can also become graphite with no barrier": {"rev-vdW-DF2": "100 to 350 °C", "r²SCAN+rVV10": "150 to 375 °C", "optB88-vdW": "100 to 350 °C"}, "caveat": "Within rev-vdW-DF2's window, a long dose of the precursor by itself favours solid C. It might go on decomposing on that solid, which the model can't show, so a real window may end far lower.", "solids_within_a_cycle": "At 250 °C rev-vdW-DF2 favours solid C after Rh(MeCp)(chd), by 0.98 eV an atom; and RhO2 after O2, by 0.38 eV an atom. The model keeps such atoms on top, for another dose to remove, so a real film may be less pure, or that solid."}}